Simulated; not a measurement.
{"formula": "Cs2RhF6", "space_group": "I4/mmm", "property": "band gap", "method": {"name": "HSE06, without phonons or spin–orbit coupling", "program": "dft", "known_error": "In our one test on a magnet of a 4d or 5d metal HSE06's gap was about 2 eV wider than the measured one, and in 44 magnetic insulators of 3d metals it missed by 0.7 eV on average."}, "notes": ["The least direct gap is taken within one spin.", "An atomic sphere holds only a third to three quarters of a 4d or 5d ion's spin.", "Coordinates of k are in the reciprocal axes of the conventional cell.", "The remaining notes are on the crystal's structure and ground state.", "r²SCAN can choose the wrong magnetic order, or give one to a crystal that really has none."], "caution": "The crystal's structure or ground state is in some doubt; see the notes after the results.", "values": {"band_gap_eV": 2.29, "gap_type": "indirect", "valence_top_at": "Γ", "conduction_bottom_at": "zone-boundary point k = (0, 0, 1)", "least_direct_gap_eV": 2.34, "least_direct_gap_at": "zone-boundary point k = (0, 0, 1)", "sizes_of_the_largest_moments_within_atomic_spheres_μB": {"Rh": 0.62}}, "structure": {"cell": {"a": 6.265, "c": 9.324}, "sites": [["Cs", "4d", 0, 0.5, 0.25], ["Rh", "2a", 0, 0, 0], ["F", "4e", 0, 0, 0.2099], ["F", "8h", 0.2148, 0.2148, 0]], "relaxed_in": "r²SCAN", "starting_structure": "a calculated one from the Alexandria database"}, "ground_state": {"method": "r²SCAN", "program": "dft", "energy_above_hull_meV_per_atom": 0, "band_gap_eV": 0.49, "magnetic_order": "ferromagnetic", "kind_of_order_is_decided_in_this_method": false}, "notes_on_the_results": {"notes": ["Both edges belong to the minority spin.", "The remaining notes are on the crystal's structure and ground state.", "The crystal's relaxation began in space group Fm-3m with 9 atoms in the primitive cell, and didn't keep that symmetry.", "The magnetic order is undecided, since the lowest states are too close to rank with confidence.", "The ground state leaves out spin–orbit coupling, which is strong on Rh, and can change or remove the moments, and with them the order and any gap."]}, "run_times": {"this_property": ["HSE06 single point with band energies (9 atoms, 75 k-points, bands at 4 k-points, spin-polarised): 21 s on 16 vCPUs (AMD EPYC)."]}}